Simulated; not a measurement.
{"formula": "C14H14ClN3O", "space_group": "P-1", "property": "Bader charges", "method": {"name": "r²SCAN+rVV10, with Bader's analysis of the density", "program": "our DFT code", "known_error": "In our tests on over 100 crystals, our DFT code's and VASP's mean charges of an element differed by 0.01 e in the median, and by about 0.3 e at most, in perchlorates, where our DFT code's match a calculation with all the electrons."}, "notes": ["Sites are numbered by element in the order of the structure's list, and are given only where an element's atoms differ by 0.05 e or more.", "A Bader charge is not an oxidation state: in a salt it's usually smaller, and in an alloy it also counts how the atoms share the space.", "Our own script averages the atoms' charges, and gives any maximum of the density on a bond between two like atoms of a non-metal or metalloid to those atoms.", "The remaining notes are on the crystal's structure and ground state.", "In a crystal of molecules, the gap in r²SCAN+rVV10 was typically 35 to 45% narrower than by G₀W₀ in our tests."], "values": {"mean_charges_e": {"C": 0.26, "H": 0.14, "O": -1.26, "N": -1.34, "Cl": -0.26}, "charges_of_unlike_sites_e": {"C1": 0.09, "C2": 0.37, "C3": -0.03, "C4": 0.03, "C5": -0.02, "C6": 0.54, "C7": -0.02, "C8": 0.04, "C9": 0.05, "C10": 0.12, "C11": -0.02, "C12": 0.89, "C13": 0.02, "C14": 1.54, "H1": 0.03, "H2": 0.02, "H3": 0.03, "H4": 0.02, "H5": 0.05, "H6": 0.52, "H7": 0.04, "H8": 0.04, "H9": 0.03, "H10": 0.03, "H11": 0.06, "H12": 0.07, "H13": 0.5, "H14": 0.49}, "mean_basin_volumes_Å3": {"C": 9.2, "H": 5.8, "O": 16.7, "N": 17.4, "Cl": 30.1}}, "structure": {"cell": {"a": 8.147, "b": 9.164, "c": 9.511, "alpha": 91.64, "beta": 104.86, "gamma": 105.33}, "sites": [["C", "2i", 0.0217, 0.2594, 0.2472], ["C", "2i", 0.0694, 0.0064, 0.7339], ["C", "2i", 0.0708, 0.6629, 0.8779], ["C", "2i", 0.1082, 0.8701, 0.7079], ["C", "2i", 0.1156, 0.29, 0.7411], ["C", "2i", 0.1342, 0.1732, 0.1931], ["C", "2i", 0.1347, 0.378, 0.3766], ["C", "2i", 0.1648, 0.1487, 0.7099], ["C", "2i", 0.2511, 0.8775, 0.6526], ["C", "2i", 0.273, 0.2311, 0.1329], ["C", "2i", 0.3115, 0.1501, 0.6591], ["C", "2i", 0.3345, 0.3878, 0.1246], ["C", "2i", 0.3546, 0.0178, 0.6303], ["C", "2i", 0.3628, 0.1304, 0.0787], ["H", "2i", -0.0042, 0.2962, 0.6595], ["H", "2i", 0.0273, 0.4282, 0.0927], ["H", "2i", 0.0491, 0.4316, 0.4174], ["H", "2i", 0.0894, 0.2945, 0.8481], ["H", "2i", 0.1445, 0.744, 0.9736], ["H", "2i", 0.1391, 0.9528, 0.1771], ["H", "2i", 0.1632, 0.6135, 0.8424], ["H", "2i", 0.2222, 0.391, 0.7408], ["H", "2i", 0.2042, 0.3252, 0.4651], ["H", "2i", 0.2309, 0.4662, 0.3421], ["H", "2i", 0.398, 0.2584, 0.6466], ["H", "2i", 0.4722, 0.0233, 0.5955], ["H", "2i", 0.4509, 0.8764, 0.0266], ["H", "2i", 0.4858, 0.6985, 0.0101], ["O", "2i", 0.321, 0.9908, 0.0931], ["N", "2i", 0.0761, 0.0253, 0.2091], ["N", "2i", 0.3924, 0.5162, 0.115], ["N", "2i", 0.4891, 0.1926, 0.0153], ["Cl", "2i", 0.3078, 0.7145, 0.6098]], "relaxed_in": "r²SCAN+rVV10", "starting_structure": "a measured one from the Crystallography Open Database"}, "ground_state": {"method": "r²SCAN+rVV10", "program": "our DFT code", "energy_above_hull_meV_per_atom": 205, "magnetic_order": "none"}, "notes_on_the_results": {"notes": ["The basins leave out 6% of the cell, where the density is under 0.001 electrons per bohr³."]}, "run_times": {"this_property": ["Our DFT code, r²SCAN+rVV10 single point with Bader charges (66 atoms, 72 k-points): 78 s on 16 vCPUs (Intel Xeon)."]}}